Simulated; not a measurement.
{"formula": "BaLaBS4", "space_group": "P2_1/m", "property": "surface energy and band edges", "of": {"face": "(1 1 0)", "termination": "B, with half a plane of S at 0.20 Å and S at 0.69 Å beneath it as cut"}, "method": {"name": "r²SCAN on a slab, with HSE06 for the band edges that are marked so", "program": "dft", "known_error": "In our tests on ten faces, ionisation energies were on average 0.4 eV off in HSE06 and 0.8 in r²SCAN, and up to 1.1 and 1.7 too low (MgO), and seven faces' affinities 0.3 and 0.4 eV off on average, and up to 0.9 and 1.2; the surface energy is untested."}, "notes": ["The cut isn't flat, but goes round some atoms.", "The cut breaks 8.0 La–S (2.98 to 3.37 Å), 5.3 Ba–S (3.25 to 3.33 Å) and 2.7 B–S (1.93 Å) bonds per nm², for the two new faces together.", "The slab is bare and stoichiometric. A learned potential (PET-OMat) chose its cut and starting positions, from which r²SCAN relaxed it, with its middle held. A reconstruction may have been missed.", "The remaining notes are on the crystal's structure and ground state.", "The gap in r²SCAN is typically 20 to 30% too narrow, by our tests."], "structure": {"cell": {"a": 6.136, "b": 6.484, "c": 8.634, "beta": 108.96}, "sites": [["Ba", "2e", 0.2011, 0.25, 0.4206], ["La", "2e", 0.281, 0.25, 0.9552], ["B", "2e", 0.6961, 0.25, 0.7986], ["S", "2e", 0.8564, 0.25, 0.0383], ["S", "2e", 0.8943, 0.25, 0.6622], ["S", "4f", 0.4991, 0.509, 0.2482]], "relaxed_in": "r²SCAN", "starting_structure": "a calculated one from the Alexandria database", "slab": {"atoms": 70, "thickness_A": 21.6, "surface_cell": {"a": 8.63, "b": 8.93, "gamma": 102.9}}}, "values": {"surface_energy_J_per_m2": 0.34, "ionisation_energy_eV": 6.08, "electron_affinity_eV": 3.49, "ionisation_energy_hse06_eV": 6.45, "electron_affinity_hse06_eV": 3.35, "gap_at_face_eV": 2.59, "tensile_surface_stress_averaged_over_directions_N_per_m": 0.6, "outer_atoms_move_out_from_slab_middle_A": {"B": -0.65}}, "ground_state": {"method": "r²SCAN", "program": "dft", "energy_above_hull_meV_per_atom": 0, "magnetic_order": "none"}, "run_times": {"this_property": ["The learned potential PET-OMat, first guess at the structure, which DFT may not use (14 atoms): 8 s on 4 vCPUs (Intel Xeon).", "The learned potential PET-OMat, screening and relaxations of candidate slabs, 3 runs (at most 128 atoms): from 32 s (1 face) to 4.4 min (12 faces) on 16 vCPUs (AMD EPYC), summing to 6.1 min.", "r²SCAN relaxation in a fixed cell, 8 runs (cell with vacuum): from 15 s (28 atoms, 9 k-points, 5 steps) to 39 s (70 atoms, 4 k-points, 6 steps) on 16 vCPUs (AMD EPYC), summing to 2.9 min.", "r²SCAN single point, 9 runs (cell with vacuum): from 11 s (28 atoms, 16 k-points) to 22 s (70 atoms, 9 k-points) on 16 vCPUs (AMD EPYC), summing to 2.2 min.", "r²SCAN single point, 6 runs: from 12 s (14 atoms, 54 k-points) to 20 s (28 atoms, 4 k-points, cell with vacuum) on 4 vCPUs (AMD EPYC), summing to 91 s.", "r²SCAN single point with band energies, 4 runs (cell with vacuum): from 24 s (42 atoms, 16 k-points, bands at 16 k-points) to 82 s (70 atoms, 9 k-points, bands at 20 k-points) on 16 vCPUs (AMD EPYC), summing to 2.9 min.", "r²SCAN single point with band energies, 2 runs (14 atoms, bands at 1 k-point): 8 s (24 k-points) and 10 s (30 k-points) on 4 vCPUs (AMD EPYC).", "HSE06 single point with band energies (14 atoms, 30 k-points, bands at 2 k-points): 15 s on 16 vCPUs (AMD EPYC).", "HSE06 single point, 4 runs (4 k-points, cell with vacuum): from 22 s (28 atoms) to 97 s (42 atoms) on 16 vCPUs (AMD EPYC), summing to 2.8 min.", "Together these used 4.7 vCPU-hours.", "These runs were for 4 cuts of its faces together."]}}